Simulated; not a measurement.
{"formula": "C6H8KN5O2", "space_group": "C2/c", "property": "orbital make-up of the electronic states", "method": {"name": "r²SCAN+rVV10, with Löwdin's projections of the states", "program": "our DFT code", "known_error": "In our tests on 61 crystals, our DFT code and VASP agreed within 0.05 eV on a centre and 1 point on a share nine times in ten, but another choice of orbitals often changes a share by 10 to 60% of itself, and typically moves a centre by 0.1 eV, or by 0.3 for an early metal's d and 0.7 for a metal's p."}, "notes": ["Our DFT code projects the states on free atoms' orbitals, made orthogonal by Löwdin's method, and our own script averages over energy, so counts and shares are approximate.", "A shell's centre is the mean energy of the middle 80% of its filled states, over all its element's atoms, and its marks are the means around their 10% and 90% points. Its count includes its share of the bonds, so a formally empty shell has one too.", "What a shell has below the lowest energy that is counted, as in the 2s bands of N, O and F, is left out, so its count can be short.", "Energies are from the valence-band top, and states are counted down to −12 eV, or −17 for K 3p. A shell may have gaps between its marks, so its centre is a mean and needn't be a level. Weight in a distant band can pull a mark far out, and the centre too.", "The shares of the highest filled and the lowest empty state are means over any states that are degenerate with them. Those within 0.3 eV can differ, since a flatter band nearby can outweigh that state.", "The rest of the states lies in shells that aren't named, such as most elements' outer s, or in no orbital, as between the atoms. Most metals' empty p shells aren't projected on, so their neighbours' counts and shares take in part of that weight.", "The remaining notes are on the crystal's structure and ground state.", "The gap in r²SCAN+rVV10 is typically 20 to 30% too narrow, by our tests."], "structure": {"cell": {"a": 12.009, "b": 12.257, "c": 7.041, "beta": 116.21}, "sites": [["K", "4a", 0, 0, 0], ["C", "4e", 0, 0.413, 0.25], ["C", "4e", 0, 0.5316, 0.25], ["C", "8f", 0.101, 0.2415, 0.2762], ["C", "8f", 0.1059, 0.3544, 0.2785], ["O", "8f", 0.1576, 0.0925, 0.8668], ["N", "4e", 0, 0.1845, 0.25], ["N", "8f", 0.0605, 0.3041, 0.7835], ["N", "8f", 0.1015, 0.4062, 0.8061], ["H", "8f", 0.1361, 0.1705, 0.8458], ["H", "8f", 0.1819, 0.1943, 0.2952], ["H", "8f", 0.1898, 0.3958, 0.2974], ["H", "8f", 0.2411, 0.0889, 0.9857]], "relaxed_in": "r²SCAN+rVV10", "starting_structure": "a measured one from the Crystallography Open Database"}, "values": {"filled_shells": {"K 3p": {"electrons_per_atom": 6.0, "centre_eV": -10.87, "lower_mark_eV": -11.1, "upper_mark_eV": -10.7}, "C 2p": {"electrons_per_atom": 2.8, "centre_eV": -4.43, "lower_mark_eV": -9.7, "upper_mark_eV": -0.3}, "O 2p": {"electrons_per_atom": 5.1, "centre_eV": -2.89, "lower_mark_eV": -6.7, "upper_mark_eV": -0.8}, "N 2p": {"electrons_per_atom": 3.4, "centre_eV": -3.2, "lower_mark_eV": -9.2, "upper_mark_eV": -0.4}, "H 1s": {"electrons_per_atom": 0.5, "centre_eV": -5.48, "lower_mark_eV": -8.7, "upper_mark_eV": -2.6}}, "shares_within_0.3_eV_of_the_valence_band_top_percent": {"C 2p": 49, "N 2p": 46, "O 2p": 2, "H 1s": 1, "the rest": 2}, "shares_within_0.3_eV_of_the_conduction_band_bottom_percent": {"C 2p": 57, "N 2p": 39, "the rest": 4}, "shares_of_the_highest_filled_state_percent": {"N 2p": 50, "C 2p": 49, "the rest": 1}, "shares_of_the_lowest_empty_state_percent": {"C 2p": 53, "N 2p": 41, "H 1s": 1, "the rest": 4}}, "ground_state": {"method": "r²SCAN+rVV10", "program": "our DFT code", "energy_above_hull_meV_per_atom": 199, "magnetic_order": "none"}, "notes_on_the_results": {"notes": ["The highest energy at which K 3p holds most of the states is −10.59 eV, and the next band begins 0.05 eV above that.", "The remaining notes are on the crystal's structure and ground state.", "Its volume ends 6% smaller than in the measured structure from which it began. The calculation leaves out thermal and zero-point expansion."]}, "run_times": {"this_property": ["Our DFT code, r²SCAN+rVV10 single point with density of states (44 atoms, 36 k-points, 441-point k-mesh for the density of states): 61 s on 16 vCPUs (AMD EPYC)."]}}